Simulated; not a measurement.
{"subject": "In₂O₃ with Ga on 3.12% of the In sites (9.5×10²⁰ cm⁻³)", "series": ["Dopants on 3.12% of the In sites of In₂O₃ (9.5×10²⁰ cm⁻³)", "Ga on In in In₂O₃"], "host": {"name": "In₂O₃", "space_group": "Ia-3", "conventional_vectors_ang": {"a": [0.0, 0.0, -10.157], "b": [0.0, 10.157, 0.0], "c": [10.157, 0.0, 0.0]}, "about": "Its lattice was relaxed beforehand in our DFT code, with r²SCAN.", "conduction_edge_at": "Γ", "valence_edge_at": "0.19 of the way from Γ to H"}, "cell": {"about": "One neutral dopant in a periodic cell with the undoped lattice, so the dopants form an ordered array, all of them substitutional, with no pairs, clusters or compensating defects. It doesn't show whether so much can be dissolved, or how much of it would be active in a real sample. In particular, one neutral dopant can't form a negative DX centre by taking another's electron.", "formula": "In31O48Ga", "nearest_dopants_apart_ang": 10.2, "vectors_ang": [[10.157, 0.0, 0.0], [0.0, 10.157, 0.0], [0.0, 0.0, 10.157]]}, "structure": {"method": "r²SCAN in VASP 6.6.1 (our patched build), on a k-mesh of 3×3×3, through Γ, with our own optimiser. PBEsol first relaxed 12 starts with no symmetry in a cell of 80 atoms: the dopant on each of the 2 distinct sites, and on the best one or two, with its neighbours moved out or in, with a bond broken in either of two ways, and shaken. r²SCAN then relaxed the lowest few there, each with the symmetry that it nearly had, and the best once more with no symmetry and a bond stretched. A form with less symmetry is taken only if it's lower by about 0.03 eV. In r²SCAN, a dopant whose valence differs from the replaced atom's began with a moment, and unless one is given lost it, or was lower without it. A hybrid's own relaxation, which wasn't run, might trap a carrier that this leaves free.", "site": "In 8b, beside 6 O", "point_group": "-3", "keeps_the_site's_symmetry": true, "dopant's_move_ang": 0.0, "bonds_ang": ["O 2.049", "O 2.049", "O 2.049", "O 2.049", "O 2.049", "O 2.049"], "the_replaced_atom's_bonds_ang": ["O 2.183", "O 2.183", "O 2.183", "O 2.183", "O 2.183", "O 2.183"], "atoms_near_the_dopant_ang": ["Ga 0.000 0.000 0.000", "O 0.863 -1.338 -1.290", "O 1.290 -0.863 1.338", "O 1.338 1.290 -0.863", "O -0.863 1.338 1.290", "O -1.290 0.863 -1.338", "O -1.338 -1.290 0.863", "In 2.157 0.022 -2.501", "In -2.501 2.157 0.022", "In -0.022 2.501 -2.157", "In -2.157 -0.022 2.501", "In 2.501 -2.157 -0.022", "In 0.022 -2.501 2.157", "In -2.865 -0.011 -2.521", "In 2.521 2.865 0.011", "In 0.011 2.521 2.865", "In 2.865 0.011 2.521", "In -2.521 -2.865 -0.011", "In -0.011 -2.521 -2.865", "O -0.965 -3.677 -1.350", "O 1.350 0.965 3.677", "O 3.677 1.350 0.965", "O 0.965 3.677 1.350", "O -1.350 -0.965 -3.677", "O -3.677 -1.350 -0.965", "O 0.961 1.425 -3.710", "O 3.710 -0.961 -1.425", "O 1.425 -3.710 0.961", "O -0.961 -1.425 3.710", "O -3.710 0.961 1.425", "O -1.425 3.710 -0.961"], "other_forms": [{"energy_over_it_eV": 0.11, "site": "In 24d, beside 6 O", "point_group": "2", "keeps_the_site's_symmetry": true, "dopant's_move_ang": 0.0, "bonds_ang": ["O 2.002", "O 2.002", "O 2.079", "O 2.079", "O 2.126", "O 2.126"]}], "notes": ["Another site or form lies close, and the other methods might prefer it."]}, "lattice_strain": {"method": "r²SCAN in VASP 6.6.1 (our patched build): the doped cell's stress, less the undoped cell's and corrected for the plane waves' cutoff and the forces left on its atoms, over the host's stiffness. This is the strain that would free the cell, to first order, averaged over the dopant's orientations. It includes the free carriers' own effect. The bands below are at the undoped lattice, and the gap's further change is the undoped host's under this strain, in r²SCAN.", "known_error": "Against measured lattices, for 17 dopants in Si, Ge, diamond, GaAs, GaSb and two oxides, the median error in the strain over the dopants' density was 0.25 Å³, or 9%, with every sign right, which passed our check. In those oxides, Nb's in SrTiO₃ was 1% too large, and Sn's in In₂O₃ 37% too small. It has no layered host.", "mean_linear_strain_percent": -0.267, "linear_strain_over_the_dopants'_density_ang3": -2.79, "gap's_further_change_eV": 0.045}, "bands": {"method": "Each method is a self-consistent run in VASP 6.6.1 (our patched build) on the structure above, with a Gaussian smearing of 0.08 eV and no spin–orbit coupling. Our own script unfolds its orbitals by projecting them on the host's Bloch states. A doped cell's band edge is where most of the weight of the host's edge state has gone, so the dopant's own states may lie in the gap beyond it. Where the dopant splits degenerate states, an edge or valley is the mean of those that fold onto one k-point of the cell. Changes are from the same cell with no dopant, and an edge's own shift is against the mean potential at the cores of the host's atoms beyond the dopant's neighbours. A share on an atom is that of the weight within all the atoms' spheres. Carriers count as free where over half of their orbital (or 35%, if that gives a whole number of them) lies on the host's few states nearest the edge, or nearly all on its nearest dozen, and the edge itself holds some. Two filled orbitals that share one such state evenly count as one. The plane waves reach 430 eV, with the PAW files Ga_d_GW, In_d_GW and O_GW. The array folds host states near the conduction edge onto each other, and the dopant's self-consistent potential mixes them. The scattering potential is the root-mean-square matrix element between those that first become nearly level, about 1.21 eV from the edge and 0.62 Å⁻¹ apart, times the cell's volume. Where a second band is nearly level at the same wavevector, the mean includes the element with it too, which may be zero by symmetry. In the Born approximation the rate of scattering between them goes as its square. It isn't a mobility, and says nothing of scattering between other states. It's left out where the dopant mixes them strongly with further levels.", "known_error": "For 11 isovalent dopants in tetrahedral hosts and In₂O₃, HSE06's change of gap, with the lattice free, always had the measured sign, and a median error of 0.02 eV, or 18% (15 to 34% in the meta-GGAs). It missed our check on the differences between one host's dopants. In our tests on F in ZnO and Al in Si, a cutoff of 620 eV with finer grids moved the meta-GGAs' change of gap, Fermi level and mass by at most 1%. For Al in 54 atoms of Si, a finer k-mesh moved HSE06's by 3%, 1% and under 1%. The array's shape matters. For 147 dopants in two shapes of cell, scaled to one concentration, r²SCAN's change of gap differed by a median of 0.012 eV (28% of it), and for one in ten by over 0.04 eV, or more than its own size. ", "HSE06, a screened hybrid": {"k_mesh": "2×2×2, shifted off Γ", "spin": "It was run without spin.", "outcome": "It gives no free carriers.", "undoped_gap_eV": 2.587, "gap_change_eV": -0.028, "conduction_edge": {"shift_eV": -0.012, "weight_kept_percent": 100, "on_the_dopant_percent": 1.7}, "valence_edge": {"shift_eV": 0.016, "weight_kept_percent": 97, "on_the_dopant_percent": 0.2}, "gap_between_the_cell's_filled_and_empty_bands_at_the_k_points_run_eV": 2.555, "conduction_band_at_the_level_that_one_electron_for_each_dopant_would_reach": {"slope_over_the_undoped_band's": 1.0, "with_only_the_seven_nearest_put_down_to_the_array": 1.0, "with_the_array's_own_slowing": 1.0, "weight_kept_percent": 100, "on_the_dopant_percent": 1.4, "mostly_in_its_shell": "s", "on_the_replaced_atom_when_undoped_percent": 1.7}, "scattering_potential_for_electrons_eV_ang3": 3.0}, "r²SCAN, a meta-GGA": {"k_mesh": "3×3×3, through Γ", "spin": "It was run without spin.", "outcome": "It gives no free carriers.", "undoped_gap_eV": 1.647, "gap_change_eV": -0.026, "conduction_edge": {"shift_eV": -0.013, "weight_kept_percent": 100, "on_the_dopant_percent": 1.6}, "valence_edge": {"shift_eV": 0.014, "weight_kept_percent": 98, "on_the_dopant_percent": 0.2}, "gap_between_the_cell's_filled_and_empty_bands_at_the_k_points_run_eV": 1.617, "conduction_band_at_the_level_that_one_electron_for_each_dopant_would_reach": {"slope_over_the_undoped_band's": 1.0, "with_only_the_seven_nearest_put_down_to_the_array": 1.0, "with_the_array's_own_slowing": 1.0, "weight_kept_percent": 100, "on_the_dopant_percent": 1.3, "mostly_in_its_shell": "s", "on_the_replaced_atom_when_undoped_percent": 1.8}}, "TASK, a meta-GGA made for band gaps": {"k_mesh": "3×3×3, through Γ", "spin": "It was run without spin.", "outcome": "It gives no free carriers.", "undoped_gap_eV": 2.672, "gap_change_eV": -0.031, "conduction_edge": {"shift_eV": -0.016, "weight_kept_percent": 100, "on_the_dopant_percent": 1.8}, "valence_edge": {"shift_eV": 0.015, "weight_kept_percent": 97, "on_the_dopant_percent": 0.3}, "gap_between_the_cell's_filled_and_empty_bands_at_the_k_points_run_eV": 2.636, "conduction_band_at_the_level_that_one_electron_for_each_dopant_would_reach": {"slope_over_the_undoped_band's": 1.0, "with_only_the_seven_nearest_put_down_to_the_array": 1.0, "with_the_array's_own_slowing": 1.0, "weight_kept_percent": 100, "on_the_dopant_percent": 1.4, "mostly_in_its_shell": "s", "on_the_replaced_atom_when_undoped_percent": 1.7}, "scattering_potential_for_electrons_eV_ang3": 3.0}, "LAK, a meta-GGA made for gaps and bonding": {"k_mesh": "3×3×3, through Γ", "spin": "It was run without spin.", "outcome": "It gives no free carriers.", "undoped_gap_eV": 1.913, "gap_change_eV": -0.031, "conduction_edge": {"shift_eV": -0.016, "weight_kept_percent": 100, "on_the_dopant_percent": 1.7}, "valence_edge": {"shift_eV": 0.015, "weight_kept_percent": 98, "on_the_dopant_percent": 0.2}, "gap_between_the_cell's_filled_and_empty_bands_at_the_k_points_run_eV": 1.877, "conduction_band_at_the_level_that_one_electron_for_each_dopant_would_reach": {"slope_over_the_undoped_band's": 1.0, "with_only_the_seven_nearest_put_down_to_the_array": 1.0, "with_the_array's_own_slowing": 1.0, "weight_kept_percent": 100, "on_the_dopant_percent": 1.4, "mostly_in_its_shell": "s", "on_the_replaced_atom_when_undoped_percent": 1.8}}, "agreement": "The methods agree on the number of free carriers. At the undoped lattice the gap narrows in HSE06, r²SCAN, TASK and LAK."}, "run_times": ["PBEsol relaxation of a doped cell in VASP, 12 runs (80 atoms): 280 to 1,003 s each on 8 vCPUs (AMD EPYC, Intel Xeon).", "r²SCAN relaxation of a doped cell in VASP, 4 runs (80 atoms): 1,508 to 2,588 s each on 32 vCPUs (AMD EPYC).", "r²SCAN bands of the doped cell in VASP (80 atoms): 738 s on 32 vCPUs (AMD EPYC).", "r²SCAN bands of the undoped cell in VASP (80 atoms): 659 s on 32 vCPUs (AMD EPYC).", "TASK bands of the doped cell in VASP (80 atoms): 3,686 s on 32 vCPUs (Intel Xeon).", "the undoped cell's bands in VASP, with no result: 1,878 s on 32 vCPUs (Intel Xeon).", "TASK bands of the undoped cell in VASP (80 atoms): 966 s on 32 vCPUs (AMD EPYC).", "LAK bands of the doped cell in VASP (80 atoms): 2,124 s on 32 vCPUs (Intel Xeon).", "LAK bands of the undoped cell in VASP (80 atoms): 661 s on 32 vCPUs (Intel Xeon).", "HSE06 bands of the doped cell in VASP (80 atoms): 9,175 s on 32 vCPUs (AMD EPYC).", "HSE06 bands of the undoped cell in VASP (80 atoms): 4,072 s on 32 vCPUs (AMD EPYC).", "r²SCAN stress of the doped cell in VASP (80 atoms): 1,822 s on 16 vCPUs (AMD EPYC).", "r²SCAN stress of the undoped cell in VASP (80 atoms): 1,470 s on 16 vCPUs (AMD EPYC)."]}